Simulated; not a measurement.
{"material": "6 layers of BN, stacked as Ab Ca Bc Ca Ab Bc", "series": ["6 layers of BN: the stacking changes"], "method": "Plane-wave PAW DFT in VASP, with static nuclei and a dipole correction, for a free-standing stack. It's relaxed in r²SCAN+rVV10 at 550 eV and 15×15 k-points, and again in each of rev-vdW-DF2, optB86b-vdW and LDA, on that method's own lattice. The lattice is the lone layer's. HSE06-D3(BJ) gives single points on the r²SCAN+rVV10 structures, at 450 eV and 9×9 k-points. Levels are generalised Kohn–Sham ones, on the mesh and the lines of symmetry, or for HSE06 on its mesh and at the main method's edges and valleys. Spin–orbit coupling is left out unless it's named, and starts with spin were tried in r²SCAN+rVV10. Each layer's type of structure is assumed, and it may never have been made in that form. The stacking is chosen, and keeps its threefold symmetry. It needn't be the lowest. The FFT grids are set by hand, so that compared runs share them, and VASP warns wherever one is under its accurate size.", "definitions": "A stacking's letters are its planes' sites from the bottom, with capitals for the anions and a space between layers. Two layers are parallel if the sites run the same way from the first plane of each to its second. The binding energy is against the layers alone on the same lattice, per area of one interface, and a spacing is between the facing planes of atoms. The potential's step is the electrostatic potential in the vacuum above less that below, and so is positive where the dipole points up. An electron's vacuum level is that much higher below than above. The polarisation is the dipole per area, which is ε₀ times the step. The moved electrons are those that cross the middle of a gap as the layers are put together.", "known_errors": ["Against measurements, r²SCAN+rVV10's mean absolute error, as a share of their mean, is 16% for the steps of BN's and four dichalcogenides' parallel stacks of 2 to 6 layers (chiefly Wang et al., arXiv:2108.07659, and Cao et al., arXiv:2407.20303; 14 values, mostly too low; 18% in changes between like cases, with 13 of 16 the right way; mark met); 0.3% for hexagonal layers' lattice constants, against their bulk crystals' (11 values, mostly too high; 2.2% in changes between like cases, with 53 of 53 the right way; mark met); 1.6% for the distances between layers' middles, against their bulk crystals' (13 values, mostly too high; 3.4% in changes between like cases, with 67 of 67 the right way; mark met). The marks are our own, and were set beforehand.", "r²SCAN+rVV10's steps are 10% off measured ones in bilayers and 20% in thicker stacks, for BN and dichalcogenides. It puts MoS₂'s above those of WS₂, MoSe₂ and WSe₂, where the one study of all four puts it lowest.", "The LDA has no long-range dispersion. Its binding energies in an early sample of bilayers differ from r²SCAN+rVV10's by 34% (144 cases, mostly below, and 50% at worst).", "Band edges and gaps weren't checked against measurements. These methods' gaps, HSE06's included, are usually under a free layer's quasiparticle gap."], "layers": [{"layer": "BN", "structure": "a flat honeycomb", "r²SCAN+rVV10": {"own_lattice_constant_A": 2.498, "strain_percent": 0.0, "size_of_its_own_step_V": 0.0}}], "each_layer_against_the_one_below": ["parallel", "parallel", "parallel", "parallel", "parallel"], "lattice_constant_A": {"r²SCAN+rVV10": 2.498, "rev-vdW-DF2": 2.509, "optB86b-vdW": 2.51, "LDA": 2.489}, "binding_energy_meV_per_A2": {"r²SCAN+rVV10": 21.71, "LDA": 10.28}, "spacings_from_the_bottom_A": {"r²SCAN+rVV10": [3.277, 3.26, 3.258, 3.263, 3.277], "rev-vdW-DF2": [3.272, 3.258, 3.257, 3.261, 3.272], "optB86b-vdW": [3.258, 3.247, 3.246, 3.25, 3.258], "LDA": [3.228, 3.229, 3.229, 3.233, 3.228]}, "potential's_step_mV": {"r²SCAN+rVV10": 125.2, "rev-vdW-DF2": 141.8, "optB86b-vdW": 146.4, "LDA": 147.7, "HSE06-D3(BJ)": 118.8}, "methods_agree_on_its_sign": "yes", "polarisation_pC_per_m": {"r²SCAN+rVV10": 1.109, "rev-vdW-DF2": 1.256, "optB86b-vdW": 1.296, "LDA": 1.308, "HSE06-D3(BJ)": 1.052}, "rise_of_the_mean_potential_at_the_atoms_from_each_layer_to_the_next_mV": {"r²SCAN+rVV10": [-93.8, -118.6, 121.5, 122.3, 93.8], "rev-vdW-DF2": [-108.0, -134.9, 136.8, 139.9, 108.0], "rev-vdW-DF2 with spin–orbit coupling": [-107.9, -134.9, 136.8, 139.9, 107.9], "optB86b-vdW": [-117.8, -139.5, 141.0, 144.9, 117.8], "LDA": [-131.3, -142.7, 142.7, 147.6, 131.3], "HSE06": [-90.2, -113.3, 115.5, 116.2, 90.9]}, "electrons_moved_up_across_each_gap_1e12_per_cm2": {"r²SCAN+rVV10": [2.95, 3.25, -3.28, -3.21, -2.95]}, "gap_eV": {"r²SCAN+rVV10": 4.709, "rev-vdW-DF2": 4.069, "rev-vdW-DF2 with spin–orbit coupling": 4.069, "optB86b-vdW": 4.074, "LDA": 3.934, "HSE06": 5.456}, "valence_and_conduction_edges_against_the_vacuum_above_eV": {"r²SCAN+rVV10": [-5.775, -1.066], "rev-vdW-DF2": [-5.672, -1.603], "rev-vdW-DF2 with spin–orbit coupling": [-5.672, -1.603], "optB86b-vdW": [-5.626, -1.552], "LDA": [-5.739, -1.805], "HSE06": [-6.326, -0.87]}, "their_places": {"r²SCAN+rVV10": ["0.98 of the way from Γ to K, with 0%, 3%, 94%, 3%, 0% and 0% on the layers from the bottom", "M, with 2%, 3%, 9%, 22%, 38% and 26% on the layers from the bottom"], "rev-vdW-DF2 with spin–orbit coupling": ["K, with 0%, 0%, 100%, 0%, 0% and 0% on the layers from the bottom", "M, with 1%, 2%, 7%, 20%, 38% and 32% on the layers from the bottom"], "HSE06": ["0.98 of the way from Γ to K, with 0%, 4%, 93%, 3%, 0% and 0% on the layers from the bottom", "M, with 2%, 3%, 10%, 22%, 37% and 26% on the layers from the bottom"]}, "r²SCAN+rVV10_structure": {"cell_A": [[2.1632, -1.2489, 0.0], [2.1632, 1.2489, 0.0], [0.0, 0.0, 30.0]], "fractional_positions": {"N": "0.0000 0.0000 0.2277; 0.6667 0.6667 0.3370; 0.3333 0.3333 0.4457; 0.6667 0.6667 0.5543; 0.0000 0.0000 0.6630; 0.3333 0.3333 0.7723", "B": "0.3333 0.3333 0.2278; 0.0000 0.0000 0.3370; 0.6667 0.6667 0.4457; 0.0000 0.0000 0.5543; 0.3333 0.3333 0.6630; 0.6667 0.6667 0.7722"}}, "run_times": ["r²SCAN+rVV10 relaxation in VASP, 3 runs (2 atoms): 38 to 73 s each on 8 vCPUs (AMD EPYC).", "r²SCAN+rVV10 relaxation in VASP (12 atoms): 584 s on 16 vCPUs (AMD EPYC).", "r²SCAN+rVV10 single point and bands in VASP (12 atoms): 202 s on 32 vCPUs (AMD EPYC).", "rev-vdW-DF2 relaxation in VASP, 2 runs (2 atoms): 42 to 56 s each on 8 vCPUs (AMD EPYC).", "rev-vdW-DF2 relaxation in VASP (12 atoms): 494 s on 16 vCPUs (AMD EPYC).", "rev-vdW-DF2 single point and bands in VASP (12 atoms): 138 s on 16 vCPUs (AMD EPYC).", "rev-vdW-DF2 single point and bands with spin–orbit coupling in VASP (12 atoms): 413 s on 32 vCPUs (AMD EPYC).", "optB86b-vdW relaxation in VASP, 2 runs (2 atoms): 42 to 58 s each on 8 vCPUs (AMD EPYC).", "optB86b-vdW relaxation in VASP (12 atoms): 314 s on 16 vCPUs (AMD EPYC).", "optB86b-vdW single point and bands in VASP (12 atoms): 148 s on 16 vCPUs (AMD EPYC).", "LDA relaxation in VASP, 2 runs (2 atoms): 17 to 36 s each on 8 vCPUs (AMD EPYC).", "LDA relaxation in VASP (12 atoms): 238 s on 16 vCPUs (Intel Xeon).", "LDA single point and bands in VASP (12 atoms): 113 s on 16 vCPUs (AMD EPYC).", "r²SCAN+rVV10 single points with spin in VASP (12 atoms): 731 s on 16 vCPUs (AMD EPYC).", "r²SCAN+rVV10 single points of the layers, together and alone, in VASP (12 atoms): 499 s on 16 vCPUs (AMD EPYC).", "HSE06-D3(BJ) single point in VASP (12 atoms): 299 s on 32 vCPUs (Intel Xeon)."]}